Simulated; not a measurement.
{"property": "adsorption energy", "adsorbate": "GaEt3", "adsorbate_name": "triethylgallium", "adsorbate_formula": "C6H15Ga", "surface": "bare Cu(100)", "definition": "The energy of the slab with one adsorbate, less those of the relaxed clean slab and the free adsorbate, so that a negative one means binding. It has no zero-point, thermal or spin–orbit term.", "method": "Plane-wave PAW DFT, with a dipole correction and Gaussian smearing of 0.2 eV, extrapolated to none. r²SCAN+rVV10 relaxed the slabs at a cutoff of 570 eV with a shifted 2×2 mesh, and their energies are single points with a shifted 4×4 mesh. rev-vdW-DF2 and vdW-DF2 each relaxed the lowest structure and its references again, with no search of its own (so a looser form may be lower in it) and with the slab scaled to its own lattice, at 510 eV (570 for vdW-DF2). The free adsorbate is in a box, at Γ with 0.01 eV of smearing, relaxed from a conformer that the learned potential OrbMol chose. The DFT code's cutoffs are the middle of a smooth edge, and its single points have its search for lower electronic states. The slab's runs have no spin.", "slab": "The slab was cut from the bulk crystal, with 4 atomic layers. The lowest 2 are held at the bulk's places. Its cell has 64 Cu, and one adsorbate on one side, which is 0.99 per nm².", "search": "The learned potential PET-MAD with D3 and another learned potential proposed poses from 240 starts and 48 further moves. DFT took a few steps in 10 trials, and went on to relax 4. The search was for the whole molecule, and didn't look for its reactions, whose products may lie much lower. Starts were put in contact, so a barrier may lie between the gas and a structure here.", "known_errors": "Against 16 measured energies of NH₃ and small organic molecules on Cu, Ag, Au and Pt, r²SCAN+rVV10 failed our check. It missed them by 0.22 eV on average (31% of their mean), always binding too strongly, and changes between like cases by 0.22 eV (42%). The other methods' errors in the energies were 11% in rev-vdW-DF2, 34% in vdW-DF2 and 55% in RPBE (4 cases). None of those adsorbates had Ga. Against the RPA on its own structures, on Cu, Ru, Mo and TiN, r²SCAN+rVV10 bound molecules more strongly by 0.42 eV on average (44%, in 38 cases), and atoms and radicals by 0.45 eV (12%, in 17). rev-vdW-DF2 did so by 21% and 13%. In 70 random cases, two searches that were at least as thorough as this one differed by over 0.05 eV in five (by up to 1.2 eV, or about 50%), and in a sixth only one of them found a minimum with the molecule whole. So a lower structure is missed in a few per cent or more. In 25 cases, 1.3 to 2 times the area moved the energy by 0.02 eV on average (1%), and 0.19 at most. On ten metallic faces two more held layers moved CO's and O's energies by 0.06 eV on average (2%), and by 0.13 at most.", "doubts": ["Some of these results are doubtful; see the notes after them."], "adsorption_energy_eV": {"r²SCAN+rVV10": -1.61, "rev-vdW-DF2": -1.13, "vdW-DF2": null}, "why_null": {"vdW-DF2": "It didn't keep this form in that functional. It is split into C4H10Ga (bonded to the surface's Cu) and C2H5 (bonded to the surface's Cu). Within the adsorbate 1 Ga–C bond opened."}, "agreement": "The 2 functionals agree on the sign. They span 0.48 eV, or 30% of r²SCAN+rVV10's value.", "in_r²SCAN+rVV10": {"geometry": {"about": "A bond here is a distance within 0.4 Å of the sum of two covalent radii, or 0.3 Å with H.", "binding": "Its Ga is bonded to 4 Cu of the surface; 1 of its C is bonded to 1 Cu of the surface.", "bonds_to_the_surface": {"adsorbate Ga (which had bonds to 3 C) to surface Cu": {"ang": [2.48, 2.6, 2.6, 2.62], "bond_index_ICOBI": [0.23, 0.2, 0.16, 0.25]}, "adsorbate C (which had bonds to 1 C, 2 H and 1 Ga) to surface Cu": {"ang": [2.1], "bond_index_ICOBI": [0.24]}}, "height_of_its_lowest_Ga_over_the_outermost_Cu_ang": 1.92, "its_most_changed_bonds_free_and_adsorbed_ang": {"Ga–C": [[1.971, 2.371], [1.971, 2.026], [1.971, 2.017]], "C–H": [[1.094, 1.107], [1.092, 1.101], [1.096, 1.103], [1.092, 1.098]]}, "angles_free_and_adsorbed_deg": {"at its bonded Ga": [[119.9, 120.0, 120.0], [97.4, 99.1, 110.5]]}, "largest_move_in_the_slab_but_for_H_ang": {"Cu": 0.24}, "shortest_distance_to_its_periodic_images_ang": 3.41}, "parts_of_the_energy_eV": {"straining_the_slab": 0.13, "straining_the_adsorbate": 2.04, "between_its_periodic_images_without_the_slab": -0.03, "joining_the_two_in_those_shapes": -3.75}, "rVV10's_term_within_the_whole_eV": -0.76, "bader_charges_e": {"net_on_the_adsorbate's_atoms": -0.22, "at_its_closest_bonds_before_and_after": {"adsorbate C (which had bonds to 1 C, 2 H and 1 Ga)": [-0.36, -0.32], "adsorbate Ga (which had bonds to 3 C)": [1.26, 0.93], "surface Cu": [-0.02, 0.12]}}, "dipole_of_the_free_adsorbate_debye": 0.01, "work_function_clean_and_covered_eV": [4.66, 4.07], "d_band_centre_of_the_clean_site_from_the_fermi_level_eV": {"Cu": -2.5}, "other_relaxed_structures": [{"binding": "Its Ga is bonded to 4 Cu of the surface; 2 of its C are each bonded to 1 Cu of the surface.", "closest_bonds": ["adsorbate Ga (which had bonds to 3 C) to surface Cu, 2.53 Å", "adsorbate Ga (which had bonds to 3 C) to surface Cu, 2.55 Å"], "energy_from_the_same_zero_eV": -1.59}], "structure": {"about": "In Å, from the slab's nearest atom, with z along the outward normal.", "cell_ang": [[10.07, 0.0, 0.0], [0.0, 10.07, 0.0], [0.0, 0.0, 26.0]], "adsorbate": ["Ga -1.29 1.29 1.68", "C 0.05 -1.72 2.46", "C 0.43 -0.31 2.03", "H 0.51 -2.48 1.80", "H 0.41 -1.96 3.47", "H -1.03 -1.90 2.44", "H 1.51 -0.24 1.85", "H 0.31 0.36 2.89", "C -3.90 1.18 3.06", "C -2.79 0.27 2.59", "H -4.40 1.68 2.22", "H -4.68 0.64 3.61", "H -3.53 1.97 3.72", "H -2.27 -0.20 3.44", "H -3.20 -0.57 2.01", "C -1.34 4.09 2.86", "C -0.61 2.76 2.89", "H -1.16 4.62 1.90", "H -2.42 3.98 2.96", "H -0.99 4.76 3.65", "H -0.71 2.30 3.88", "H 0.46 2.90 2.71"], "nearest_atoms_of_the_slab": ["Cu 0.00 0.00 0.00", "Cu -0.01 -2.57 -0.25", "Cu 2.54 -0.02 -0.25", "Cu -2.56 0.00 -0.19", "Cu -0.01 5.01 -0.27", "Cu -2.53 5.02 -0.26", "Cu -0.03 2.52 -0.23", "Cu -2.53 2.50 -0.28", "Cu -5.05 2.49 -0.25", "Cu 2.53 -2.55 -0.28", "Cu -5.07 -0.02 -0.27", "Cu -2.54 -2.55 -0.27", "Cu -5.05 -2.54 -0.25", "Cu 2.51 2.50 -0.26", "Cu -1.25 1.21 -1.96", "Cu 2.50 -5.06 -0.25"]}}, "as_the_other_functionals_relaxed_it": {"rev-vdW-DF2": {"lattice_longer_by_percent": 1.3, "bond_from_its_Ga_to_Cu_ang": 2.54}}, "orbital_levels_from_the_vacuum_eV": {"about": "An empty level within 1.2 eV of the vacuum is left out.", "r²SCAN+rVV10": {"free_adsorbate": {"highest_filled": -5.84}}}, "notes_on_the_results": {"doubts": ["It counts as whole, but has 1 Ga–C bond stretched by over 18%, and so has gone part of the way to a reaction."]}, "runs_below": "They are those on the slab with its adsorbate, and any that ran out of memory. The references' had like inputs, and are left out with their warnings. The first steps were stopped after six on purpose, which the DFT code can call a failure.", "run_times": ["relaxations with a learned potential, and not DFT (86 atoms): 13 s on one shared H100.", "search for poses with the learned potential PET-MAD-S 1.6.0 and D3 (86 atoms): 1,339 s on 16 vCPUs (Intel Xeon).", "r²SCAN+rVV10 first steps from several poses in the DFT code, 3 runs (86 atoms): 524 to 921 s each on 8 vCPUs (AMD EPYC).", "r²SCAN+rVV10 relaxation, 4 runs (86 atoms): 155 to 1,829 s each on 8 vCPUs (AMD EPYC, Intel Xeon).", "r²SCAN+rVV10 single point, 4 runs (86 atoms): 212 to 510 s each on 16 vCPUs (AMD EPYC, Intel Xeon).", "rev-vdW-DF2 relaxation (86 atoms): 410 s on 8 vCPUs (AMD EPYC).", "rev-vdW-DF2 single point (86 atoms): 180 s on 16 vCPUs (Intel Xeon).", "vdW-DF2 relaxation (86 atoms): 1,148 s on 8 vCPUs (AMD EPYC).", "vdW-DF2 single point (86 atoms): 344 s on 16 vCPUs (Intel Xeon)."]}